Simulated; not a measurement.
{"formula": "Cu2CdSiTe2S2", "space_group": "C2", "property": "electric field gradients and quadrupole couplings", "method": {"name": "r²SCAN", "program": "dft", "known_error": "In our tests on 74 crystals, 83 quadrupole couplings of various elements lay typically 10% from the measured ones, and within 25% four times in five, though small ones can be far off."}, "notes": ["The gradients are for atoms at rest. Vzz is the tensor's principal value of largest size. A coupling is the size of eQVzz/h, for the isotope's tabulated quadrupole moment Q (Stone, IAEA, INDC(NDS)-0833, 2021).", "Spin–orbit coupling is left out, which can move the gradients at and beside Te. In our tests it moved some heavy elements' by next to nothing, and Bi's in Bi₂Se₃ by over half.", "The remaining notes are on the crystal's structure and ground state.", "r²SCAN puts Cu's and Ag's filled d levels too high, so such a compound's gap is typically 0.6 to 1.1 eV too narrow, and can close."], "values": {"sites": {"Cu": {"Vzz_1e21_V_per_m2": -1.97, "asymmetry": 0.54, "Vzz_axis": "at 34° to its shortest bond (to S)", "isotope": "63Cu", "quadrupole_coupling_size_MHz": 10.5, "highest_NQR_line_MHz": 5.49}, "Cd": {"Vzz_1e21_V_per_m2": 5.22, "asymmetry": 0.15}, "Si": {"Vzz_1e21_V_per_m2": -0.27, "asymmetry": 0.76}, "Te": {"Vzz_1e21_V_per_m2": 38.9, "asymmetry": 0.25}, "S": {"Vzz_1e21_V_per_m2": 9.39, "asymmetry": 0.35, "isotope": "33S", "quadrupole_coupling_size_MHz": 15.8, "highest_NQR_line_MHz": 8.04}}}, "structure": {"cell": {"a": 12.281, "b": 5.805, "c": 5.792, "beta": 115.89}, "sites": [["Cu", "4c", 0.25, 0, 0.3014], ["Cd", "2a", 0, 0.4802, 0], ["Si", "2b", 0, 0.0436, 0.5], ["Te", "4c", 0.1387, 0.7884, 0.8628], ["S", "4c", 0.126, 0.2372, 0.4034]], "relaxed_in": "r²SCAN", "starting_structure": "a calculated one from the Open Quantum Materials Database"}, "ground_state": {"method": "r²SCAN", "program": "dft", "energy_above_hull_meV_per_atom": 58, "magnetic_order": "none"}, "notes_on_the_results": {"notes": ["By Löwdin's projections, Cu's d orbitals hold 9.84 electrons, and dxy + dx²−y² − (dxz + dyz)/2 − dz² is +0.01, with z along the axis of Vzz. These counts move charge from anions to cations, so they compare only between sites with like neighbours, and to about 0.03 electron. A positive imbalance makes Vzz more positive, but uneven p orbitals, which aren't counted, often outweigh it."]}, "run_times": {"this_property": ["r²SCAN single point with electric field gradients (8 atoms, 216 k-points): 26 s on 4 vCPUs (AMD EPYC).", "r²SCAN single point (8 atoms, 216 k-points): 33 s on 4 vCPUs (AMD EPYC).", "Together these used 3.9 vCPU-minutes."]}}